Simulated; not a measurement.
{"formula": "Pd5CuBi2", "space_group": "Pmma", "property": "orbital make-up of the electronic states", "method": {"name": "r²SCAN, with Löwdin's projections of the states", "program": "our DFT code", "known_error": "In our tests on 61 crystals, our DFT code and VASP agreed within 0.05 eV on a centre and 1 point on a share nine times in ten, but another choice of orbitals often changes a share by 10 to 60% of itself, and typically moves a centre by 0.1 eV, or by 0.3 for an early metal's d and 0.7 for a metal's p."}, "notes": ["Our DFT code projects the states on free atoms' orbitals, made orthogonal by Löwdin's method, and our own script averages over energy, so counts and shares are approximate.", "A shell's centre is the mean energy of the middle 80% of its filled states, over all its element's atoms, and its marks are the means around their 10% and 90% points. Its count includes its share of the bonds, so a formally empty shell has one too.", "Energies are from the Fermi level, and states are counted down to −12 eV, or −17 for Bi 6s and Bi 6p. A shell may have gaps between its marks, so its centre is a mean and needn't be a level. Weight in a distant band can pull a mark far out, and the centre too.", "Densities of states are of both spins, and are converged to about 5%, except beside narrow peaks and in dips. Those at the Fermi level are averaged over about 0.1 eV, so beside a steep edge they take in its tail.", "The rest of the states lies in shells that aren't named, such as most elements' outer s, or in no orbital, as between the atoms. Most metals' empty p shells aren't projected on, so their neighbours' counts and shares take in part of that weight.", "These states are calculated without spin–orbit coupling, which would split Bi 6p."], "values": {"filled_shells": {"Pd 4d": {"electrons_per_atom": 9.4, "centre_eV": -2.77, "lower_mark_eV": -4.6, "upper_mark_eV": -1.1}, "Cu 3d": {"electrons_per_atom": 9.8, "centre_eV": -2.49, "lower_mark_eV": -3.7, "upper_mark_eV": -1.5}, "Bi 6s": {"electrons_per_atom": 1.8, "centre_eV": -11.17, "lower_mark_eV": -12.4, "upper_mark_eV": -2.2}, "Bi 6p": {"electrons_per_atom": 3.1, "centre_eV": -4.23, "lower_mark_eV": -6.1, "upper_mark_eV": -0.8}}, "states_at_the_fermi_level_per_eV_per_atom": 0.49, "mean_states_per_eV_per_atom_in_ranges_from_the_fermi_level": {"−1.5 to 0 eV": 0.92, "−0.3 to 0 eV": 0.49, "0 to 0.3 eV": 0.41, "0 to 1.5 eV": 0.34}, "shares_at_the_fermi_level_percent": {"Pd 4d": 50, "Bi 6p": 28, "Bi 6s": 4, "Cu 3d": 3, "the rest": 15}, "states_at_the_fermi_level_per_eV_per_atom_of_its_element": {"Pd 4d": 0.39, "Cu 3d": 0.1, "Bi 6s": 0.08, "Bi 6p": 0.55}}, "structure": {"cell": {"a": 9.408, "b": 5.904, "c": 4.914}, "sites": [["Pd", "2e", 0.25, 0, 0.1296], ["Pd", "4g", 0, 0.2564, 0], ["Pd", "4k", 0.25, 0.256, 0.636], ["Cu", "2d", 0, 0.5, 0.5], ["Bi", "2c", 0, 0, 0.5], ["Bi", "2f", 0.25, 0.5, 0.1309]], "relaxed_in": "r²SCAN", "starting_structure": "a calculated one, made by putting other elements into a structure from the Materials Project or the Crystallography Open Database and relaxing it with the learned potential PET-OMat"}, "ground_state": {"method": "r²SCAN", "program": "our DFT code", "energy_above_hull_meV_per_atom": 49, "magnetic_order": "none"}, "notes_on_the_results": {"notes": ["Within 1.5 eV of the Fermi level the density of states, per eV and atom and averaged over about 0.1 eV, is highest (1.80) at −1.40 eV. Within 1.5 eV of the Fermi level it is lowest (0.29) at +0.90 eV."]}, "run_times": {"this_property": ["Our DFT code, r²SCAN single point with density of states (16 atoms, 168 k-points, 1,078-point k-mesh for the density of states): 67 s on 16 vCPUs (Intel Xeon)."]}}